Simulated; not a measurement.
{"formula": "K3AgCd2F9", "space_group": "P-3m1", "property": "plasma frequency and Fermi velocity", "method": {"name": "r²SCAN", "program": "The DFT code and BoltzTraP2 26.3.1", "known_error": "In our tests on 28 metals, its plasma frequencies missed the measured ones by 13% in the median and were mostly too high, most of all in the magnets Fe and FeSn, at 1.7 and 2.6 times the measured."}, "notes": ["BoltzTraP2 interpolated the bands from 231 irreducible k-points. The sums over the Fermi surface are at 300 K, without spin–orbit coupling. The plasma frequency is Drude's, unscreened. All electrons are taken to have one mean free path λ, which isn't calculated. Correlations that make electrons heavier are left out.", "These are the figures of the magnetic order that is given, and can change much with that order.", "The remaining notes are on the crystal's structure and ground state.", "Without a U, r²SCAN can turn an insulating oxide or halide with moments into a metal.", "r²SCAN can give a metal moments that are too large, or that the real one lacks, and can choose the wrong order."], "caution": "The crystal's structure or ground state is in some doubt; see the notes after the results.", "structure": {"cell": {"a": 6.175, "c": 7.588}, "sites": [["K", "1a", 0, 0, 0], ["K", "2d", "1/3", "2/3", 0.3474], ["Ag", "1b", 0, 0, 0.5], ["Cd", "2d", "1/3", "2/3", 0.8342], ["F", "3e", 0.5, 0, 0], ["F", "6i", 0.1685, 0.8315, 0.6641]], "relaxed_in": "r²SCAN", "starting_structure": "a calculated one from the Alexandria database"}, "values": {"plasma_frequency_eV": 0.91, "rms_fermi_velocity_1e5_m_per_s": 1.8, "resistivity_times_mean_free_path_1e-16_ohm_m2": 110, "lowest_plasma_frequency_eV": 0.44, "highest_plasma_frequency_eV": 1.07, "resistivity_times_mean_free_path_along_best_axis_1e-16_ohm_m2": 80.5, "resistivity_times_mean_free_path_along_worst_axis_1e-16_ohm_m2": 428, "spin_polarisation_of_current_percent": -100}, "ground_state": {"method": "r²SCAN", "program": "dft", "energy_above_hull_meV_per_atom": 47, "magnetic_order": "ferromagnetic", "kind_of_order_is_decided_in_this_method": false}, "notes_on_the_results": {"notes": ["The plasma frequency is 1.07 eV in the ab plane and 0.44 along c, with a root mean square of 0.91.", "The resistivity times λ is 80.5 × 10⁻¹⁶ Ω m² in the ab plane and 428 along c, with a harmonic mean of 110.", "The mean plasma frequency is 0.00 eV for the majority spin and 0.91 eV for the minority spin, which add in squares. In these sums the two spins have 0.00 and 0.16 states per eV and atom. With one relaxation time, the current's spin polarisation is 100%, in favour of the minority spin.", "The remaining notes are on the crystal's structure and ground state.", "The magnetic order is undecided, since the lowest states are too close to rank with confidence.", "The Ag ions lie on a symmetry axis and, by a rough count from the net moment, may have their d level partly filled. Uniform strains that split it led to no clearly lower state, but no run started from a Jahn–Teller distortion that alternates from ion to ion. So r²SCAN could have missed a gap that needs such a distortion, or an order of the orbitals or charges.", "The ground state's Fermi level lies about 0.2 eV below a gap of about 2.6 eV, with 1 hole between them for every 15 atoms."]}, "run_times": {"this_property": ["r²SCAN single point with band energies, 5 runs (15 atoms, 486 k-points, spin-polarised): from 17 s (bands at 231 k-points) to 67 s (bands at 320 k-points) on 16 vCPUs, summing to 3.2 min.", "BoltzTraP2, band interpolation and Boltzmann transport, 3 runs (15 atoms): from 3 s (4 bands, 38 irreducible k-points) to 4 s (4 bands, 231 irreducible k-points) on 4 vCPUs (AMD EPYC), summing to 10 s.", "Together these used 52 vCPU-minutes."]}}